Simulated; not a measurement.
{"formula": "Y6FeI10", "space_group": "P-1", "property": "electric field gradients and quadrupole couplings", "method": {"name": "r²SCAN+rVV10", "program": "dft", "known_error": "In our tests on 74 crystals, none a known magnet or with a U, 83 quadrupole couplings lay typically 10% from the measured ones, but small ones can be far off, and in four salts with nearly degenerate d orbitals Fe's Mössbauer splittings were mostly 1.6 to 3 times too large."}, "notes": ["The gradients are for atoms at rest. Vzz is the tensor's principal value of largest size. A coupling is the size of eQVzz/h, for the isotope's tabulated quadrupole moment Q (Stone, IAEA, INDC(NDS)-0833, 2021). A site's number counts its element's sites in the structure's order.", "Spin–orbit coupling is left out, which can move the gradients at and beside I. In our tests it moved some heavy elements' by next to nothing, and Bi's in Bi₂Se₃ by over half.", "The gradients are those of the magnetic state, whose order, uneven filling of the orbitals or slight distortion can give a site a gradient or an asymmetry that the structure's symmetry forbids. Where it makes a site's atoms differ, the largest is given. An NQR line leaves out the hyperfine field of that order, which would split it.", "The remaining notes are on the crystal's structure and ground state.", "Without a U, the gap in r²SCAN+rVV10 of a compound with moments on an open d shell can be several times too narrow.", "r²SCAN+rVV10 can choose the wrong magnetic order, or give one to a crystal that really has none.", "r²SCAN puts the magnetic metals Cr, Fe and Co too low in energy beside many of their compounds, so this crystal's energy above the hull may be too high."], "caution": "Some of these results are doubtful; see the notes after them.", "structure": {"cell": {"a": 7.591, "b": 9.477, "c": 9.498, "alpha": 107.48, "beta": 97.09, "gamma": 105.15}, "sites": [["Y", "2i", 0.0297, 0.7221, 0.9181], ["Y", "2i", 0.1105, 0.0388, 0.7651], ["Y", "2i", 0.3586, 0.1287, 0.1705], ["Fe", "1a", 0, 0, 0], ["I", "2i", 0.0882, 0.3721, 0.8148], ["I", "2i", 0.2061, 0.7318, 0.642], ["I", "2i", 0.2674, 0.0901, 0.4663], ["I", "2i", 0.3604, 0.4609, 0.2772], ["I", "2i", 0.4531, 0.8097, 0.0947]], "relaxed_in": "r²SCAN+rVV10", "starting_structure": "a guess, made by putting other elements into another crystal's structure, and relaxing or resizing it with learned potentials"}, "values": {"sites": {"Y1": {"Vzz_1e21_V_per_m2": -2.6, "asymmetry": 0.64}, "Y2": {"Vzz_1e21_V_per_m2": -2.8, "asymmetry": 0.72}, "Y3": {"Vzz_1e21_V_per_m2": -7.78, "asymmetry": 0.47}, "Fe": {"Vzz_1e21_V_per_m2": -9.67, "asymmetry": 0.1}, "I1": {"Vzz_1e21_V_per_m2": -18.6, "asymmetry": 0.95, "Vzz_axis": "at 87° to its shortest bond (to Y)", "isotope": "127I", "quadrupole_coupling_size_MHz": 309, "highest_NQR_line_MHz": 82.5}, "I2": {"Vzz_1e21_V_per_m2": -5.58, "asymmetry": 0.98, "isotope": "127I", "quadrupole_coupling_size_MHz": 92.9, "highest_NQR_line_MHz": 24.7}, "I3": {"Vzz_1e21_V_per_m2": -19.3, "asymmetry": 0.83, "Vzz_axis": "at 87° to its shortest bond (to Y)", "isotope": "127I", "quadrupole_coupling_size_MHz": 320, "highest_NQR_line_MHz": 87.1}, "I4": {"Vzz_1e21_V_per_m2": -11.7, "asymmetry": 0.56, "Vzz_axis": "at 88° to its shortest bond (to Y)", "isotope": "127I", "quadrupole_coupling_size_MHz": 194, "highest_NQR_line_MHz": 55.3}, "I5": {"Vzz_1e21_V_per_m2": 9.66, "asymmetry": 0.33, "Vzz_axis": "at 13° to its shortest bond (to Y)", "isotope": "127I", "quadrupole_coupling_size_MHz": 161, "highest_NQR_line_MHz": 47.2}}}, "ground_state": {"method": "r²SCAN+rVV10", "program": "dft", "energy_above_hull_meV_per_atom": 4, "magnetic_order": "ferrimagnetic"}, "notes_on_the_results": {"notes": ["By Löwdin's projections, I1's p orbital along the axis of Vzz holds 1.87 electrons, and the two across it 1.74 each on average; I3's p orbital along the axis of Vzz holds 1.87 electrons, and the two across it 1.74 each on average; I4's p orbital along the axis of Vzz holds 1.85 electrons, and the two across it 1.75 each on average. These counts move charge from anions to cations, so they compare only between sites with like neighbours, and to about 0.03 electron. In our tests an imbalance of under 0.2 electron followed the gradient poorly.", "Where the asymmetry is near 1, Vzz's sign and axis say little."]}, "run_times": {"this_property": ["r²SCAN+rVV10 single point with electric field gradients (17 atoms, 80 k-points, spin-polarised): 2.8 min on 16 vCPUs (Intel Xeon).", "r²SCAN+rVV10 single point (17 atoms, 80 k-points, spin-polarised): 3.5 min on 16 vCPUs (Intel Xeon).", "Together these used 1.7 vCPU-hours."]}}